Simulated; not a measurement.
{"formula": "CaAg2InS4", "space_group": "I-42m", "property": "Bader charges", "method": {"name": "r²SCAN, with Bader's analysis of the density", "program": "our DFT code", "known_error": "In our tests on over 100 crystals, our DFT code's and VASP's mean charges of an element differed by 0.01 e in the median, and by about 0.3 e at most, in perchlorates, where our DFT code's match a calculation with all the electrons."}, "notes": ["A Bader charge is not an oxidation state: in a salt it's usually smaller, and in an alloy it also counts how the atoms share the space.", "Our own script averages the atoms' charges, and gives any maximum of the density on a bond between two like atoms of a non-metal or metalloid to those atoms.", "Electrons between the atoms, as in an electride, count as an atom's unless the density has a maximum there."], "values": {"mean_charges_e": {"Ag": 0.47, "Ca": 1.57, "In": 1.32, "S": -0.96}, "mean_basin_volumes_Å3": {"Ag": 20.6, "Ca": 14.3, "In": 16.9, "S": 26.1}}, "structure": {"cell": {"a": 6.975, "c": 7.267}, "sites": [["Ag", "4d", 0, 0.5, 0.25], ["Ca", "2a", 0, 0, 0], ["In", "2b", 0, 0, 0.5], ["S", "8i", 0.1984, 0.1984, 0.289]], "relaxed_in": "r²SCAN", "starting_structure": "a calculated one from the Alexandria database"}, "ground_state": {"method": "r²SCAN", "program": "our DFT code", "energy_above_hull_meV_per_atom": 72, "magnetic_order": "none"}, "run_times": {"this_property": ["Our DFT code, r²SCAN single point with Bader charges (8 atoms, 8×8×8 k-mesh): 22 s on 4 vCPUs (AMD EPYC)."]}}